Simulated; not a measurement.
{"formula": "TiIr", "space_group": "Pm-3m", "property": "surface energy and work function", "of": {"face": "(1 1 1)", "termination": "half a plane of Ti, with Ir at 0.90 Å beneath it as cut"}, "method": {"name": "r²SCAN on a slab", "program": "dft", "known_error": "In our r²SCAN tests, work functions were 0.2 eV too low on average and up to 0.7 (37 faces of 16 crystals), and five elements' mean surface energies within 21% of measurement; compounds' are untested."}, "notes": ["The surface stress is rough: in our test on one face of a metal, it went from 0.8 to 1.9 N/m with the mesh and the thickness.", "The moments are sizes, for each element's outermost atoms, however deep those lie. Each is within a sphere whose radius is about 0.4 of its atom's shortest bond, so a change in that bond at the face changes the value by that alone.", "The cut leaves half of one plane on each side, and a face that ends in a whole plane can have very different values.", "The cut breaks 35.9 Ti–Ir (2.69 Å), 18.0 Ir–Ir (3.11 Å) and 18.0 Ti–Ti (3.11 Å) bonds per nm², for the two new faces together.", "The slab is bare and stoichiometric. A learned potential (PET-OMat) chose its cut and starting positions, from which r²SCAN relaxed it, with its middle held. A reconstruction may have been missed, and no other thickness was tried.", "The values leave out spin–orbit coupling.", "The remaining notes are on the crystal's structure and ground state.", "A real form can lie above another if it is made at high pressure or temperature. DFT can also misrank two forms, as r²SCAN puts rutile above anatase, and hcp Co above bcc.", "The magnetic orders were compared without spin–orbit coupling, which is strong on Ir, and can change which is lowest."], "caution": "Some of these results are doubtful; see the notes after them.", "structure": {"cell": {"a": 3.106}, "sites": [["Ti", "1a", 0, 0, 0], ["Ir", "1b", 0.5, 0.5, 0.5]], "relaxed_in": "r²SCAN", "starting_structure": "a calculated one from the Materials Project", "slab": {"atoms": 28, "thickness_A": 12.6, "surface_cell": {"a": 4.39, "b": 7.61, "gamma": 90.0}}}, "values": {"surface_energy_J_per_m2": 1.67, "work_function_eV": 3.69, "tensile_surface_stress_averaged_over_directions_N_per_m": 2.3, "outer_atoms_move_out_from_slab_middle_A": {"Ti": -0.21}, "moment_within_spheres_of_topmost_atoms_μB": {"Ir": 0.0}, "their_moment_within_spheres_in_the_crystal_μB": {"Ir": 0.46}}, "ground_state": {"method": "r²SCAN", "program": "dft", "energy_above_hull_meV_per_atom": 112, "magnetic_order": "ferromagnetic"}, "notes_on_the_results": {"notes": ["The slab loses the crystal's weak moments, of up to 0.46 μB, so its energy is counted from the crystal without them. A run can lose moments even where they would lower its energy, so a slab with moments may be lower.", "The crystal itself has a stress across the face that comes to 0.4 N/m, so the surface stress may be off by about as much.", "Another cut of this face gives 1.97 J/m², as the mean of its two sides.", "Another cut of this face gives 1.81 J/m².", "The remaining notes are on the crystal's structure and ground state.", "The crystal lies 112 meV per atom above another structure of this formula, one from OQMD in space group Cmmm.", "DFT often gives a metal weak moments that the real one lacks, so this one's may not be real."]}, "run_times": {"this_property": ["The learned potential PET-OMat, first guess at the structure, which DFT may not use (2 atoms): 8 s on 4 vCPUs (AMD EPYC).", "The learned potential PET-OMat, screening and relaxations of candidate slabs, 3 runs (at most 96 atoms): from 24 s (1 face) to 66 s (7 faces) on 16 vCPUs (AMD EPYC), summing to 2.0 min.", "r²SCAN relaxation in a fixed cell, 11 runs (spin-polarised, cell with vacuum): from 31 s (14 atoms, 108 k-points, 5 steps) to 3.8 min (28 atoms, 45 k-points, 9 steps) on 16 vCPUs, summing to 14 min.", "r²SCAN single point, 6 runs (cell with vacuum): from 34 s (14 atoms, 169 k-points, spin-polarised) to 61 s (20 atoms, 169 k-points, spin-polarised) on 16 vCPUs, summing to 4.7 min.", "r²SCAN single point, 5 runs: from 23 s (4 atoms, 3,549 k-points, spin-polarised) to 2.9 min (4 atoms, 3,848 k-points, spin-polarised) on 4 vCPUs, summing to 6.3 min.", "Together these used 6.1 vCPU-hours.", "These runs were for 6 cuts of its faces together."]}}